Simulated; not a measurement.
{"formula": "Ca4Ta2O9", "space_group": "P2_1/c", "property": "point defect", "of": {"defect": "V on Ta's site", "site": ["Ta", "4e", 0.174, 0.5079, 0.3358]}, "method": {"name": "HSE06 supercell at one k-point, with the atoms held where r²SCAN left them after a search in PBEsol, and corrected for its size", "program": "VASP 6.6.1, with our DFT code for the band gap and the permittivities, and pydefect 0.10.1 for the correction", "known_error": "Twelve levels of V to Ni in five semiconductors, none an oxide or halide, lay 0.2 eV too near the valence band on average and up to 0.75."}, "notes": ["An electron that might trap itself beside it wasn't sought. This V has no valence electron left to give once the defect's charge is 0, so at +2 the further holes are on the host's atoms. Only the nearest neighbours are listed, so longer bonds may be left out.", "The remaining notes are on the crystal's structure and ground state.", "In a wide-gap oxide of Ti, V, Nb, Ta, Mo or W, the gap in r²SCAN is typically 0 to 15% below the measured edge of absorption, by our tests."], "caution": "Some of these results are doubtful; see the notes after them.", "values": {"host_band_gap_eV": 5.58, "stable_charges": null, "transition_levels": [{"charges": "+2/0", "above_valence_band_eV": null, "below_conduction_band_eV": null}, {"charges": "0/-1", "above_valence_band_eV": 2.87, "below_conduction_band_eV": 2.7}, {"charges": "-1/-2", "above_valence_band_eV": 3.97, "below_conduction_band_eV": 1.61}, {"charges": "-2/-3", "above_valence_band_eV": 5.44, "below_conduction_band_eV": 0.13}]}, "structure": {"cell": {"a": 9.807, "b": 5.519, "c": 17.046, "beta": 124.04}, "sites": [["Ca", "2a", 0, 0, 0], ["Ca", "2d", 0.5, 0, 0.5], ["Ca", "4e", 0.0463, 0.0196, 0.395], ["Ca", "4e", 0.2855, 0.5033, 0.7709], ["Ca", "4e", 0.3773, 0.0183, 0.0715], ["Ta", "4e", 0.174, 0.5079, 0.3358], ["Ta", "4e", 0.3322, 0.5105, 0.1641], ["O", "4e", 0.0458, 0.699, 0.7498], ["O", "4e", 0.1226, 0.6154, 0.4238], ["O", "4e", 0.172, 0.1702, 0.5533], ["O", "4e", 0.1979, 0.7039, 0.6293], ["O", "4e", 0.2236, 0.0923, 0.735], ["O", "4e", 0.2638, 0.2103, 0.4038], ["O", "4e", 0.378, 0.6783, 0.3987], ["O", "4e", 0.4434, 0.6183, 0.1069], ["O", "4e", 0.48, 0.2089, 0.2176]], "relaxed_in": "r²SCAN", "starting_structure": "a calculated one from the Materials Project"}, "ground_state": {"method": "r²SCAN", "program": "our DFT code", "energy_above_hull_meV_per_atom": 0, "magnetic_order": "none"}, "notes_on_the_results": {"notes": ["Charges from +4 to −4 were calculated, in a supercell of 120 atoms whose images lie 11.0 Å apart. There, at one mean-value k-point, away from Γ, VASP relaxed 44 defect structures with PBEsol, and then, with r²SCAN, the best at each charge that the defect held. A relaxation stops, often at its first step in the second functional, once it is predicted to gain under 4 meV more in the first or 8 meV in the second, and that gain is counted. One that runs out of steps may have up to 50 meV left. The size correction (after Kumagai and Oba) uses a static permittivity of 19 to 36 by axis. Of two sites it is on the one that is lowest at a charge of 0, by 0.01 eV in PBEsol. Its other charges were started only there, and on another site its levels may differ.", "VASP then ran HSE06 on seven of the defect's structures and on the perfect cell, with the atoms held. Those are the states that were stable in r²SCAN or might become so, with any other spin that lay lowest in PBEsol but that neither of the two could hold, and the hybrid hasn't tested any other charge. The valence-band top is the perfect cell's highest level, moved by r²SCAN's step from its k-point to the true top, and the gap of 5.6 eV is HSE06's by our DFT code. These values leave out spin–orbit coupling, which narrows the ground state's gap by 0.05 eV.", "The study in r²SCAN has these doubts. A hole traps itself beside it by 1.09 eV, and in the perfect crystal by 1.06 eV, so the defect hardly binds it, and the energy and levels at a charge of +1 aren't counted. Whether a charge more positive than 0 is stable isn't known, since that turns on an energy that this method can't give. The hybrid ran only on its structures, so a level beside a charge of +1 isn't settled here either.", "As the Fermi level rises through the gap, the defect's charge seems to go from +2 to 0, then −1, then −2, then −3. (+2/0) isn't settled, and came out 1.14 eV above the valence-band top and 4.44 eV below the conduction-band bottom. It takes more than one electron at once (negative U), and there the charge +1 lies 0.31 eV higher. (0/−1) lies 2.87 eV above the valence-band top and 2.70 eV below the conduction-band bottom. (−1/−2) lies 3.97 eV above the valence-band top and 1.61 eV below the conduction-band bottom. (−2/−3) lies 5.44 eV above the valence-band top and 0.13 eV below the conduction-band bottom.", "Counting from the valence-band top, the study from r²SCAN's energies, in the same gap, has (+2/+1) at 0.92 eV; (+1/0) at 1.09 eV; (0/−1) at 3.35 eV; (−1/−2) at 4.24 eV; (−2/−3) at 5.23 eV. That study's energy at a charge of +1 isn't plain r²SCAN's, whose self-interaction tends to spread a carrier. The trapped hole's energy is taken from its orbital, as calculated in the same structure without that carrier. Not all of that study's levels are settled.", "At a charge of 0, it has 6 O at 1.74 to 2.27 Å, where Ta had 6 O at 1.91 to 2.14 Å. At a charge of −1, with one unpaired electron and 93% of the atoms' spin on one V, it has 6 O at 1.76 to 2.27 Å, where Ta had 6 O at 1.91 to 2.14 Å. At a charge of −2, with two unpaired electrons and 97% of the atoms' spin on one V, it has 6 O at 1.92 to 2.17 Å, where Ta had 6 O at 1.91 to 2.14 Å. At a charge of +2, it has 6 O at 1.76 to 2.03 Å, where Ta had 6 O at 1.91 to 2.14 Å, and lies 0.4 Å off the site, and 2 O atoms have moved 0.6 to 0.7 Å off their sites, and two O have formed a bond of 1.49 Å. At a charge of −3, with three unpaired electrons and 90% of the atoms' spin on one V, it has 6 O at 2.03 to 2.14 Å, where Ta had 6 O at 1.91 to 2.14 Å.", "In HSE06 some of the charge is in a band at a charge of −4, so that state is left out.", "At a charge of −3, HSE06 leaves a force of 0.9 eV/Å, net of any in the perfect cell, on an atom, so that state might gain up to some tenths of an eV by relaxing. With self-interaction taken out, the study in r²SCAN traps a hole 1.09 eV from the valence-band top, at a charge of +1. Methods can differ by half an eV or more on such a carrier, even on one structure.", "Where V has a partly filled d or f shell, its levels are less sure, since its structures and spins come from semilocal functionals, and a hybrid too can misplace such a shell. That near the conduction-band bottom, and at so high a charge, (−2/−3) may not lie in the gap at all, given the error of the correction for the cell's size.", "In the study in r²SCAN, the last electron at a charge of −3 is bound hardly more deeply, if at all, than one that traps itself in the perfect crystal, which gains 0.35 eV with its self-interaction avoided. So it may belong or pass to the host, and that charge may not be stable. In such a compound of Ta, HSE06's gap may be too wide as well as too narrow, and the levels' depths err with it."]}, "run_times": {"this_property": ["Our DFT code, r²SCAN single point (60 atoms, 16 k-points): 13 s on 16 vCPUs (AMD EPYC).", "Our DFT code, HSE06 single point with band energies (60 atoms, 8 k-points, bands at 3 k-points): 5.3 min on 32 vCPUs (AMD EPYC).", "Our DFT code, r²SCAN single point with band energies (60 atoms, 30 k-points, bands at 4 k-points): 22 s on 16 vCPUs (AMD EPYC).", "Our DFT code, r²SCAN DFPT Γ-point phonons, permittivity and Born charges with their ground state (60 atoms, 16 k-points, further k-points of its own for the field's response): 6.3 min on 16 vCPUs (AMD EPYC).", "pydefect, finite-size charge corrections, 60 runs: 2 to 9 s each on 4 vCPUs, summing to 2.7 min.", "Its runs, timed or not, include those on the perfect crystal, and the semilocal search for the defect's structures."]}}